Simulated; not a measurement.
{"formula": "RbCuAmS3", "space_group": "Cmcm", "property": "relaxed structure and formation energy", "method": {"name": "r²SCAN+rVV10", "program": "dft", "known_error": "On compounds of Pa to Cm in our tests, with or without rVV10, it missed over 50 measured formation enthalpies by 0.07 to 0.08 eV per atom and 147 volumes by 2.2% on average."}, "notes": ["DFT took every step of the relaxation. No distortion of lower symmetry was looked for, except any that an order of spins or orbitals brings, so the crystal may be unstable against one.", "The values with spin–orbit coupling rest on a further run, with no atom moved and the spins started along c. All the others leave it out. With Pa to Cm we haven't tested the coupling's effect on the formation energy against measurement, and it can differ much between functionals and between programs.", "The hull is built from a list of measured and predicted phases of these elements, in the same method. Most of those were relaxed by a learned potential and then loosely by DFT, which in a few left the potential's cell as it was.", "In our tests the cohesive energies of 22 transition metals missed by 0.4 eV per atom on average, and a compound carries its elements' errors in proportion.", "In our tests the cohesive energies of Th to Cm missed by up to 1 eV per atom.", "The density takes Am's mass number as 243.", "The states at the Fermi level are averaged over about 0.1 eV.", "A label such as S1 counts that element's sites, in the structure's order.", "Our list of phases has no other structure of this formula, so none was compared.", "Nearly all the compounds of Am from which the hull is built are copies of like elements' compounds, so a missing competing phase is likelier than usual.", "A partly filled 5f shell has several states in r²SCAN, and a calculation can end in one that is up to 0.1 eV per atom above the lowest, with another gap and another ranking of the magnetic orders. In our tests against measurement, r²SCAN bound trivalent americium too weakly, by about 0.8 eV for each Am atom, and tetravalent by 0.4. So it can make americium divalent where it really isn't.", "The moments on americium are the spins alone, without the orbital moment. In trivalent americium, the usual kind, the orbital moment cancels the spin, so americium may really have no moment.", "Americium has no stable isotope, so this crystal is radioactive.", "r²SCAN puts the filled 5f levels of americium too high and the empty ones too low, which can close a gap.", "r²SCAN+rVV10 can give a metal moments that are too large, or that the real one lacks, and can choose the wrong order."], "caution": "Some of these results are doubtful; see the notes after them.", "values": {"formation_energy_eV_per_atom": -1.385, "energy_above_hull_meV_per_atom": 0, "cohesive_energy_eV_per_atom": 4.19, "band_gap_eV": 0.0, "states_at_fermi_level_per_eV_per_atom": 0.39, "unenhanced_sommerfeld_coefficient_mJ_per_K2_per_mol_of_atoms": 0.93, "density_g_per_cm3": 5.54, "volume_Å3_per_atom": 24.4, "magnetic_order": "antiferromagnetic", "kind_of_order_is_decided_in_this_method": false, "net_moment_μB_per_formula_unit": 0.0, "formation_energy_with_spin_orbit_eV_per_atom": -1.419, "band_gap_with_spin_orbit_eV": 0.0, "states_at_fermi_level_with_spin_orbit_per_eV_per_atom": 0.43, "dimensions_of_bonding": 3, "is_polar": false, "nearest_neighbours_Å": {"Cu–S": 2.27, "Am–S": 2.69, "Rb–S": 3.31}, "neighbours": {"Rb": "8 S (2 at 3.31, 4 at 3.41 and 2 at 3.64 Å)", "Cu": "4 S (2 at 2.27 and 2 at 2.39 Å) [CuS₄ tetrahedron, angles 107 to 117°]", "Am": "6 S (2 at 2.69 and 4 at 2.72 Å) [AmS₆ octahedron, angles 86 to 94°]", "S1": "2 Cu at 2.39 Å (112° apart), 2 Am at 2.69 Å and 2 Rb at 3.31 Å", "S2": "1 Cu at 2.27 Å, 2 Am at 2.72 Å and 3 Rb (2 at 3.41 and 1 at 3.64 Å)"}, "shortest_distances_of_other_pairs_Å": {"Cu–Am": 3.31, "Rb–Cu": 3.73, "Rb–Rb": 3.97, "Cu–Cu": 3.97, "Am–Am": 3.97}, "lowest_mixture_of_other_formulas": [{"formula": "RbCuAm2S4", "space_group": "Cmcm", "share_of_atoms": 0.667, "formation_energy_eV_per_atom": -1.682, "structure_is_by_analogy": true}, {"formula": "RbCu2S2", "space_group": "I4/mmm", "share_of_atoms": 0.208, "formation_energy_eV_per_atom": -0.711, "structure_is_by_analogy": true}, {"formula": "Rb2S5", "space_group": "P2_12_12_1", "share_of_atoms": 0.073, "formation_energy_eV_per_atom": -0.74, "structure_is_from": "the Materials Project"}, {"formula": "Rb2S3", "space_group": "Cmc2_1", "share_of_atoms": 0.052, "formation_energy_eV_per_atom": -0.976, "structure_is_from": "the Materials Project"}], "energy_above_that_mixture_meV_per_atom": -10}, "structure": {"cell": {"a": 3.969, "b": 14.281, "c": 10.33}, "sites": [["Rb", "4c", 0, 0.261, 0.25], ["Cu", "4c", 0, 0.5396, 0.25], ["Am", "4a", 0, 0, 0], ["S", "4c", 0, 0.9464, 0.25], ["S", "8f", 0, 0.3781, 0.5625]], "relaxed_in": "r²SCAN+rVV10", "before_relaxation": {"source": "a guess, made by putting other elements into another crystal's structure, with its cell estimated from like compounds, by learned potentials and a fit to DFT's volumes", "space_group": "Cmcm", "cell": {"a": 4.062, "b": 14.775, "c": 10.402}, "sites": [["Rb", "4c", 0, 0.2587, 0.25], ["Cu", "4c", 0, 0.5354, 0.25], ["Am", "4a", 0, 0, 0], ["S", "4c", 0, 0.9444, 0.25], ["S", "8f", 0, 0.3824, 0.5603]]}}, "notes_on_the_results": {"notes": ["Through its 4 S, Cu shares edges with 4 Am, and corners with 2 Cu (Cu–S–Cu 112°). Through its 6 S, Am shares edges with 4 Cu and 2 Am, and corners with 2 Am (Am–S–Am 147°). That count leaves out Rb.", "The formation energy is relative to bcc Rb, fcc Cu, double hcp Am (antiferromagnetic in r²SCAN+rVV10, unlike the real metal) and orthorhombic S₈.", "The relaxed crystal is itself among the listed phases, one built by analogy with a form of RbCuNpS₃.", "The magnetic order is undecided, since the lowest states are too close to rank with confidence."]}, "run_times": {"relaxation_and_ground_state": ["r²SCAN+rVV10 single point (12 atoms, 48 k-points, spin-polarised): 1.9 min on 4 vCPUs (Intel Xeon).", "r²SCAN+rVV10 single point, 13 runs (spin-polarised): from 41 s (12 atoms, 160 k-points, light settings) to 6.1 min (24 atoms, 80 k-points, light settings) on 16 vCPUs, summing to 28 min.", "r²SCAN+rVV10 relaxation (12 atoms, 144 k-points, spin-polarised, 7 steps): 2.2 min on 16 vCPUs (AMD EPYC).", "r²SCAN+rVV10 single point with band energies (24 atoms, 160 k-points, bands at 108 k-points, spin-polarised): 4.8 min on 16 vCPUs (Intel Xeon).", "r²SCAN+rVV10 single point with density of states (24 atoms, 32 k-points, 256-point k-mesh for the density of states, spin-polarised): 99 s on 16 vCPUs (Intel Xeon).", "r²SCAN+rVV10+SOC single point with density of states (24 atoms, 32 k-points, 256-point k-mesh for the density of states): 18 min on 16 vCPUs (Intel Xeon).", "Together these used 15 vCPU-hours."]}}